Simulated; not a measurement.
{"material": "amorphous Ta₅₉Nb₂₂Zr₁₀Ga₉ oxide", "nominal_atomic_percent": {"Ga": 2.68, "Nb": 6.55, "O": 70.24, "Ta": 17.56, "Zr": 2.98}, "how_its_cells_were_made": "The learned potential PET-MAD-S 1.6 cooled 6 melts of about 100 atoms (starting temperature 3900 to 4400 K) at 85 to 98 K/ps, with its pressure corrected to DFT's, to 45% of their starting temperature, and then to 300 K in a few ps. VASP, in r²SCAN+rVV10 without spin, then relaxed each glass's atoms and volume at 0 K. Springs kept the hot anions from pairing. So fast a quench leaves more disorder than a real glass has, and the composition may really crystallise or unmix.", "cell": "Number 1 of 6. One cell's values scatter about the glass's.", "atoms_in_the_cell": {"Ga": 3, "Nb": 6, "O": 68, "Ta": 17, "Zr": 3}, "structure": {"method": "A learned potential's quench, last relaxed in r²SCAN+rVV10 by our DFT code.", "cubic_cell_side_angstrom": 11.155, "positions_angstrom": {"Ga": [[6.3, 7.3, 3.74], [7.12, 11.04, 10.41], [3.8, 8.52, 7.47]], "Nb": [[10.13, 3.92, 2.5], [1.8, 1.58, 3.33], [6.03, 5.4, 6.43], [9.71, 9.22, 0.61], [1.21, 4.59, 11.15], [9.19, 8.92, 8.42]], "O": [[7.86, 5.53, 5.29], [2.28, 0.64, 10.48], [3.12, 2.05, 1.87], [3.82, 10.32, 7.44], [11.06, 9.23, 7.9], [2.91, 5.0, 0.9], [6.27, 7.03, 7.18], [5.8, 10.87, 9.23], [10.09, 5.3, 6.04], [4.81, 4.08, 2.4], [8.81, 10.31, 1.75], [9.42, 3.4, 4.26], [2.94, 2.82, 4.43], [0.54, 5.22, 1.87], [9.3, 2.09, 1.91], [5.93, 7.98, 0.02], [7.34, 4.32, 7.41], [10.57, 1.42, 9.72], [11.07, 6.33, 8.19], [6.6, 6.11, 2.33], [0.31, 4.0, 9.43], [8.39, 10.4, 7.65], [6.6, 2.23, 2.66], [6.31, 10.8, 1.07], [1.17, 6.35, 10.47], [1.68, 9.18, 5.74], [0.45, 2.79, 3.23], [6.28, 11.09, 6.26], [11.07, 10.49, 0.26], [3.51, 9.67, 1.04], [5.4, 8.65, 2.96], [6.93, 5.58, 10.64], [2.5, 3.22, 10.46], [5.53, 5.8, 4.53], [8.23, 3.45, 9.67], [7.83, 7.67, 9.06], [5.4, 3.22, 10.86], [2.17, 7.61, 7.8], [7.89, 1.3, 0.09], [1.67, 5.14, 6.16], [10.07, 10.72, 5.68], [1.59, 3.1, 7.5], [1.81, 9.01, 10.29], [5.43, 5.26, 8.72], [7.91, 0.22, 3.94], [4.31, 4.56, 6.52], [11.03, 7.53, 4.65], [3.86, 1.82, 6.91], [1.39, 0.67, 4.97], [9.49, 4.69, 0.59], [1.53, 0.06, 2.25], [8.74, 7.52, 1.06], [0.1, 8.3, 1.69], [0.15, 3.1, 0.76], [10.28, 8.23, 10.02], [4.65, 8.07, 9.0], [9.86, 5.83, 3.28], [1.24, 0.46, 7.78], [8.04, 4.28, 2.34], [10.05, 3.28, 7.28], [5.93, 2.18, 8.38], [7.92, 7.93, 4.26], [6.61, 3.49, 5.08], [8.32, 1.83, 6.27], [2.1, 6.87, 3.54], [3.95, 7.61, 5.88], [8.52, 9.87, 10.25], [9.09, 7.87, 6.77]], "Ta": [[0.38, 6.89, 2.84], [3.88, 3.4, 0.86], [6.39, 4.19, 3.36], [0.88, 7.79, 9.2], [3.0, 3.31, 6.21], [1.8, 10.45, 0.43], [8.21, 0.12, 5.82], [0.7, 10.62, 6.32], [6.45, 3.68, 9.29], [0.21, 4.65, 7.47], [6.12, 7.02, 9.32], [7.99, 5.84, 1.0], [5.13, 0.46, 7.61], [5.28, 9.21, 1.23], [9.24, 6.95, 5.18], [7.79, 0.93, 2.14], [8.71, 3.77, 5.96]], "Zr": [[1.21, 1.9, 9.21], [9.53, 2.56, 10.88], [2.1, 7.19, 5.56]]}}, "density": {"method": "The volume that VASP's r²SCAN+rVV10 gave after the learned potential's quench.", "known_error": "It was 4% from the measured density (root mean square) in 45 oxide glasses and dense films.", "g_per_cm3": 6.23}, "thermal_conductivity": {"method": "Calculated by the harmonic theory of Allen and Feldman, in r²SCAN+rVV10 without spin, by our plane-wave PAW DFT code. That relaxed the cell's atoms again at its volume, to 0.003 eV/Å, and found its force constants by perturbation theory, at 500 eV and Γ. They were interpolated to 4×4×4 wavevectors, with the long-ranged forces of the Born charges. A mode's diffusivity sums its couplings to the others by the heat flux, and we gave that sum's delta function a Gaussian's standard deviation of 1.1 meV, which is four spacings of the lower half of the modes. The modes have Bose–Einstein statistics, and the structure is frozen at every temperature. Anharmonicity, the long free paths of sound waves, any electrons' heat and a film's interfaces are left out.", "known_error": "It usually reads low, and it failed its check on films. For about 55 bulk oxide glasses at room temperature, it gave a median 0.8 of the measured value, and 0.65 to 1.1 for eight in ten. About a quarter of those were measured as diffusivities, which we multiplied by our own heat capacities. For 19 oxide and nitride films the median was 0.8 too, but that range was 0.5 to 1.6, and it predicted the changes between one laboratory's films no better than assuming none. In–Zn and In–Ga–Zn oxides read 0.45 to 0.75, and no oxide of Hf or Zr could be checked. Other temperatures are nearly unchecked, and the cold values can be much lower still, as Si₃N₄'s was at 100 K.", "at_300_k_w_per_m_k": 0.688, "along_x_y_and_z_at_300_k_w_per_m_k": [0.646, 0.67, 0.749], "by_temperature_w_per_m_k": {"100 K": 0.374, "150 K": 0.498, "200 K": 0.583, "250 K": 0.644, "300 K": 0.688, "400 K": 0.747, "500 K": 0.782, "600 K": 0.804}}, "dielectric_response": {"method": "Perturbation theory in r²SCAN+rVV10 by our DFT code, on a shifted 2×2×2 mesh, with the ions' part from the harmonic modes at Γ. One soft mode can dominate that part in a cell.", "known_error": "These weren't themselves checked against measurements. In 356 oxide cells both constants were a median 2% above those of a method in VASP, whose static constant erred by about 25% against measured oxides. That one was 1.6 to 1.8 times too high for five of nine films with much La or Zr, and only 0.4 to 0.6 of the four highest measured constants, those of Nb₂O₅, SrTa₂O₆, LaLuO₃ and a bismuth borate.", "electronic_dielectric_constant": 4.17, "static_dielectric_constant": 17.5, "mean_born_charges_e": {"Ga": 3.22, "Nb": 6.29, "O": -2.41, "Ta": 5.94, "Zr": 5.22}}, "run_times": ["r²SCAN+rVV10 relaxation, perturbation theory with a field and Allen–Feldman sums in our DFT code (97 atoms): 402 s on 16 vCPUs (AMD EPYC)."]}